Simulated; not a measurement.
{"formula": "NiHfF6", "space_group": "R-3", "property": "effective masses", "method": {"name": "r²SCAN+U without spin–orbit coupling or phonons, as the bare bands' conductivity masses, averaged over each edge's carriers at 300 K", "program": "The DFT code and BoltzTraP2 26.3.1"}, "notes": ["A carrier's mass is the harmonic mean over directions.", "The distance to the next band is the least at one k-point, among the states within 0.1 eV of the edge.", "The masses are averaged over magnetic domains.", "The moments are held in their order, which a real crystal may have lost at 300 K. Another order, even of nearly the same energy, can halve or double a heavy mass.", "Values are capped at 50 mₑ. A heavier mass is only rough, and the interpolation's noise can make it far too light.", "These masses can depend strongly on the U, and with the same U two codes differed by a quarter in one of our tests. Real carriers in such a crystal may hop as small polarons, which are left out.", "The remaining notes are on the crystal's structure and ground state.", "In our tests on five chlorides and bromides, the gap in r²SCAN with a U was up to 1.5 eV too narrow. We have tested no fluoride, whose gap may be several eV too narrow.", "r²SCAN+U can choose the wrong magnetic order, or give one to a crystal that really has none."], "caution": "Some of these results are doubtful; see the notes after them.", "structure": {"cell": {"a": 5.307, "c": 13.925}, "sites": [["Ni", "3a", 0, 0, 0], ["Hf", "3b", 0, 0, 0.5], ["F", "18f", -0.0011, 0.3951, 0.2498]], "relaxed_in": "r²SCAN+U (U = 2.4 eV on Ni)", "starting_structure": "a calculated one, made by putting other elements into a structure from the Materials Project or the Crystallography Open Database and relaxing it with the learned potential PET-OMat"}, "values": {"electron_mass_mₑ": "over 50", "electron_masses_by_direction_mₑ": {"in the ab plane": "over 50", "along c": "over 50"}, "electron_density_of_states_mass_mₑ": 37, "effective_density_of_conduction_states_at_300_K_per_cm3": 5.6e+21, "distance_to_the_next_conduction_band_of_its_spin_eV": 0.01, "hole_mass_mₑ": 19, "hole_masses_by_direction_mₑ": {"in the ab plane": 25, "along c": 13}, "hole_density_of_states_mass_mₑ": 23, "effective_density_of_valence_states_at_300_K_per_cm3": 2.7e+21, "distance_to_the_next_valence_band_of_its_spin_eV": 0.0}, "ground_state": {"method": "r²SCAN+U", "program": "dft", "energy_above_hull_meV_per_atom": 13, "magnetic_order": "antiferromagnetic"}, "notes_on_the_results": {"notes": ["Electrons: 68 mₑ in the ab plane and 56 along c, with a harmonic mean of 63. Their density-of-states mass, with all bands and valleys, is 36.9 mₑ. At the edge's own wavevector, the next band of its spin lies 0.01 eV higher. Among the states within 0.1 eV of the edge, that vertical distance is no smaller.", "The magnetic cell is twice as large as the crystal's primitive cell. That folds the bands, so the next band can be the same one, brought from another wavevector."], "on_the_method": {"known_error": "We have no test on magnets or on bands as narrow as its electrons' and holes', whose masses depend strongly on the functional and the U, and whose real carriers often hop as small polarons."}}, "run_times": {"this_property": ["r²SCAN+U single point with band energies, 4 runs (16 atoms, 256 k-points, spin-polarised): from 40 s to 55 s (both of those: bands at 320 k-points) on 16 vCPUs (AMD EPYC), summing to 3.2 min.", "BoltzTraP2, band interpolation and Boltzmann transport (16 atoms, 12 bands, 399 irreducible k-points): 8 s on 4 vCPUs (AMD EPYC).", "Together these used 51 vCPU-minutes."]}}